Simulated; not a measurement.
{"formula": "La6YIn", "space_group": "P4/mmm", "property": "relaxed structure and formation energy", "method": {"name": "r²SCAN", "program": "dft", "known_error": "On alloys and other crystals with few anions or none in our tests, it missed measured formation enthalpies by 0.05 eV per atom and volumes by 1.5% on average. Its competing phases and elements may have used any of our builds. Put on one zero, their energies agreed within 0.13 meV per atom in nine of ten, but about one magnetic run in fifty ended in another state."}, "notes": ["A learned potential took the relaxation's first steps, and DFT finished it. No distortion of lower symmetry was looked for, except any that an order of spins or orbitals brings, so the crystal may be unstable against one.", "The hull is built from a list of measured and predicted phases of these elements, in the same method. Most of those were relaxed by a learned potential and then loosely by DFT, which in a few left the potential's cell as it was.", "In our tests the cohesive energies of 22 transition metals missed by 0.4 eV per atom on average, and a compound carries its elements' errors in proportion.", "The states at the Fermi level are averaged over about 0.1 eV.", "A label such as La1 counts that element's sites, in the structure's order.", "The formation energy is relative to double hcp La, hcp Y (ferromagnetic in r²SCAN, unlike the real metal; the moments lower that metal by about 40 meV per Y atom) and tetragonal In.", "Our list of phases has no other structure of this formula, so none was compared."], "caution": "Some of these results are doubtful; see the notes after them.", "structure": {"cell": {"a": 5.182, "c": 10.451}, "sites": [["La", "1a", 0, 0, 0], ["La", "1b", 0, 0, 0.5], ["La", "4i", 0, 0.5, 0.2585], ["Y", "1c", 0.5, 0.5, 0], ["In", "1d", 0.5, 0.5, 0.5]], "relaxed_in": "r²SCAN", "before_relaxation": {"source": "a calculated one from the Alexandria database", "space_group": "P4/mmm", "cell": {"a": 5.126, "c": 10.415}, "sites": [["La", "1a", 0, 0, 0], ["La", "1b", 0, 0, 0.5], ["La", "4i", 0, 0.5, 0.256], ["Y", "1c", 0.5, 0.5, 0], ["In", "1d", 0.5, 0.5, 0.5]]}}, "values": {"formation_energy_eV_per_atom": -0.168, "energy_above_hull_meV_per_atom": 27, "cohesive_energy_eV_per_atom": 3.93, "band_gap_eV": 0.0, "states_at_fermi_level_per_eV_per_atom": 0.99, "unenhanced_sommerfeld_coefficient_mJ_per_K2_per_mol_of_atoms": 2.33, "density_g_per_cm3": 6.14, "volume_Å3_per_atom": 35.07, "magnetic_order": "antiferromagnetic", "kind_of_order_is_decided_in_this_method": true, "net_moment_μB_per_formula_unit": 0.0, "dimensions_of_bonding": 3, "is_polar": false, "nearest_neighbours_Å": {"La–In": 3.62, "La–La": 3.62, "La–Y": 3.66}, "neighbours": {"La1": "4 Y at 3.66 Å and 8 La at 3.74 Å [cuboctahedron]", "La2": "8 La at 3.62 Å and 4 In at 3.66 Å [cuboctahedron]", "La3": "8 La (2 at 3.62, 4 at 3.66 and 2 at 3.74 Å), 2 In at 3.62 Å and 2 Y at 3.74 Å [cuboctahedron]", "Y": "12 La (4 at 3.66 and 8 at 3.74 Å) [cuboctahedron]", "In": "12 La (8 at 3.62 and 4 at 3.66 Å) [cuboctahedron]"}, "lowest_mixture_of_other_formulas": [{"formula": "La3In", "space_group": "P6_3/mmc", "share_of_atoms": 0.5, "formation_energy_eV_per_atom": -0.392, "structure_is_by_analogy": true}, {"formula": "La", "share_of_atoms": 0.375}, {"formula": "Y", "share_of_atoms": 0.125}], "energy_above_that_mixture_meV_per_atom": 27}, "notes_on_the_results": {"notes": ["The La₃In in the mixture lies 6 meV per atom below a measured form, which is in space group Pm-3m (COD 1538828).", "Only some starts reach its moments, and DFT often gives such a metal moments that the real one lacks, so this one's may not be real."]}, "run_times": {"relaxation_and_ground_state": ["The learned potential PET-MAD, first guess at the structure, which DFT may not use (8 atoms): 16 s on 4 vCPUs (AMD EPYC).", "r²SCAN single point, 19 runs: from 11 s (8 atoms, 128 k-points, light settings) to 87 s (16 atoms, 64 k-points, spin-polarised, light settings) on 4 vCPUs (AMD EPYC), summing to 10 min.", "r²SCAN single point, 3 runs (16 atoms, spin-polarised, light settings): from 20 s (75 k-points) to 29 s (64 k-points) on 16 vCPUs (AMD EPYC), summing to 70 s.", "r²SCAN relaxation, 5 runs (spin-polarised): from 22 s (8 atoms, 144 k-points, 6 steps) to 88 s (16 atoms, 200 k-points, 3 steps) on 16 vCPUs (AMD EPYC), summing to 4.2 min.", "r²SCAN relaxation (8 atoms, 128 k-points, 6 steps): 29 s on 4 vCPUs (AMD EPYC).", "r²SCAN single point with band energies (16 atoms, 200 k-points, bands at 58 k-points, spin-polarised): 87 s on 16 vCPUs (AMD EPYC).", "Together these used 2.6 vCPU-hours."]}}